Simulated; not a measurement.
{"formula": "AgZn2WO6", "space_group": "P1", "property": "lattice thermal conductivity", "of": {"temperature_K": 600}, "method": {"name": "the phonons' Boltzmann equation with three-phonon, four-phonon and isotope scattering but none by spins, and wave-like tunnelling between branches, on forces from r²SCAN", "program": "The DFT code, phono3py 4.13 and FourPhonon 1.3, with our own scripts for the force constants", "known_error": "In our tests near 300 K, some in PBEsol, crystals that were too anharmonic for this method or had imaginary modes came out at 0.3 to 4 times the measured value."}, "notes": ["The crystal is taken as perfectly ordered, and any mixing of its elements on one kind of site, as in a solid solution, would usually lower the conductivity, and greatly if their masses differ widely.", "The forces are those of the antiferromagnetic state that was calculated, at 0 K. Heat that the spins carry is left out, and so is their scattering of phonons. That scattering would lower the lattice's part, above all where the spins are disordered. In our test at 300 K, MnF₂, MnO and MnTe, and NiO and Fe₂O₃ with a U, came out at 0.7 to 1.4 times their measured conductivities, but Cr₂O₃ at 3.4 times.", "An element's sites are numbered in the order in which the structure lists them.", "Wavevectors q are in the reciprocal axes of the conventional cell.", "The values leave out spin–orbit coupling.", "The remaining notes are on the crystal's structure and ground state.", "r²SCAN can choose the wrong magnetic order, or give one to a crystal that really has none."], "caution": "Some of these results are doubtful; see the notes after them.", "values": {"conductivity_W_per_m_K": null}, "structure": {"cell": {"a": 5.056, "b": 5.479, "c": 5.577, "alpha": 115.8, "beta": 115.7, "gamma": 89.36}, "sites": [["Ag", "1a", 0, 0, 0], ["Zn", "1a", 0.1709, 0.6865, 0.4522], ["Zn", "1a", 0.783, 0.1769, 0.4634], ["W", "1a", 0.4874, 0.4973, 0.9928], ["O", "1a", 0.1687, 0.2158, 0.8346], ["O", "1a", 0.2528, 0.7138, 0.8367], ["O", "1a", 0.4952, 0.6955, 0.369], ["O", "1a", 0.5648, 0.3355, 0.6704], ["O", "1a", 0.8174, 0.3347, 0.2106], ["O", "1a", 0.8599, 0.8263, 0.2116]], "relaxed_in": "r²SCAN", "starting_structure": "a calculated one from the Materials Project"}, "ground_state": {"method": "r²SCAN", "program": "dft", "energy_above_hull_meV_per_atom": 92, "magnetic_order": "antiferromagnetic"}, "notes_on_the_results": {"notes": ["The conductivity isn't settled, since at 600 K the calculated widths of its phonons are on average 8.6% of their frequencies, and we trust this perturbation theory only up to 8%. The fitted force constants give no imaginary phonon.", "The solution itself came to 1.71 W/(m K), as a mean over directions. That and the figures below may be far off, and count as no values. In our tests, crystals that were too anharmonic mostly came out at 0.4 to 0.9 times their measured conductivities, but CuI at 4 times. The force constants were fitted to the forces in 142 randomly displaced supercells, with Born charges found by perturbation theory with PBEsol+U, on the crystal as relaxed in that, with a U of 5 eV on Ag and 6.2 eV on W.", "By direction, the solution came to 1.97 W/(m K) along a, 1.90 along b and 1.75 along c, and its principal values are 1.13, 1.92 and 2.08. The lowest lies 22° from the normal to a and b.", "The heat capacity is 3.16 MJ/(m³ K). In displacements as large as classical thermal motion's, the cubic forces are 24% of the harmonic ones. The strongest bonds set that figure, which says little of a loosely held atom. Over all the modes, most of which carry little heat, the phonons' widths are on average 8.6% of their frequencies. Four-phonon collisions make 21% of the scattering of those that carry the heat.", "Half of the heat is carried by phonons below 49 cm⁻¹, and nine tenths below 210, in a spectrum that reaches 884 and whose widest gap runs from 775 to 865. Half is carried by free paths of over 6.9 nm, in modes that hold 0.92% of the heat capacity. Half is carried by phonons that are faster than 2.1 km/s, and half by those that live longer than 3.1 ps. These medians follow whichever modes still carry the heat, so more scattering can raise them.", "By frequency, in steps of 50 cm⁻¹ from zero, the shares of the heat are 50, 27, 7, 5, 3, 1, 1, 1 and 1%, with 5% above 450. By branch, counted from the lowest at each wavevector, the first 6 carry 25, 28, 16, 5, 4 and 3%, and the other 24 together 19%.", "These are the 8 modes with the largest shares of the heat on this mesh of 891 wavevectors, each with its number of equivalent wavevectors, its frequency, speed and lifetime, and their joint share: branch 3 at q = (1/11, 0, 0), ×2, 32 cm⁻¹, 5.2 km/s, 7.9 ps, 2.5%; branch 1 at q = (1/11, 0, 0), ×2, 13 cm⁻¹, 3.0 km/s, 22 ps, 2.2%; branch 3 at q = (0, 1/9, 0), ×2, 38 cm⁻¹, 5.1 km/s, 6.2 ps, 2.1%; branch 2 at q = (0, 1/9, −1/9), ×2, 23 cm⁻¹, 2.7 km/s, 18 ps, 1.8%; branch 2 at q = (1/11, 1/9, −1/9), ×2, 26 cm⁻¹, 2.7 km/s, 20 ps, 1.7%; branch 2 at q = (1/11, 0, 0), ×2, 18 cm⁻¹, 2.6 km/s, 20 ps, 1.6%; branch 2 at q = (1/11, −1/9, 0), ×2, 26 cm⁻¹, 2.7 km/s, 17 ps, 1.5%; branch 2 at q = (0, 1/9, 0), ×2, 20 cm⁻¹, 2.8 km/s, 13 ps, 1.4%. The modes nearest Γ also stand for the longer waves that the mesh misses, so their shares, and those of the lowest frequencies, depend on the mesh. The four-phonon rates are sampled at random, so the lifetime and share of a mode that is scattered mostly that way can be far off.", "It would be 18% higher without four-phonon scattering, the same with one isotope of each element, and the same by relaxation times, which treat every collision as resisting the flow. Tunnelling between modes gives 36% of it, or 0.62 W/(m K), which is left out of the shares of the heat above. Our own correction for the longest sound waves, which phono3py's mesh samples poorly, gives 8% of the conductivity. In grains of 100 nm, whose walls scatter every phonon, it is 1.56 W/(m K), or 91% as much. That includes 0.62 W/(m K) of tunnelling, which was calculated again with the walls' scattering added to the modes' widths. Of the heat in those grains, tunnelling aside, half is carried below 54 cm⁻¹ and nine tenths below 226, and the lowest three branches carry 65%. With tunnelling, the conductivity within such a grain is 1.77 W/(m K) along a, 1.75 along b and 1.62 along c. Tunnelling isn't calculated again for the mean values without four-phonon scattering and with one isotope of each element, but is held at 0.62 W/(m K).", "By the fitted force constants, the lowest optical mode at Γ is 55 cm⁻¹, with 58% of its kinetic energy on Zn (37% on Zn1 and 21% on Zn2) and 32% on O (13% on O1); and the lowest mode of the waves that double the cell, at q = (0, 1/2, 0), is 50 cm⁻¹, with 41% of its kinetic energy on W, 37% on Zn (27% on Zn1) and 20% on O. A mode can be low because its atoms are heavy, so these shares needn't show which atom is held most loosely.", "At 600 K its phonons are strongly damped. Heat then also shifts their frequencies, which is left out, and can change the value by a third or more.", "A separate calculation of its harmonic spectrum, by frozen waves, found no imaginary mode at its own wavevectors.", "The remaining notes are on the crystal's structure and ground state.", "Without a U, the gap in r²SCAN of a compound with moments on an open d shell can be several times too narrow."]}, "run_times": {"this_property": ["Drawing of randomly displaced supercells: 5 s on 4 vCPUs (Intel Xeon).", "r²SCAN single point, 146 runs (spin-polarised): from 9 s (60 atoms, 2×2×2 k-mesh) to 2.2 min (100 atoms, 12 k-points) on 16 vCPUs, summing to 1.9 h.", "PBEsol+U single point, 4 runs (20 atoms, spin-polarised): from 26 s to 32 s (both of those: 48 k-points) on 4 vCPUs (Intel Xeon), summing to 1.9 min.", "PBEsol+U single point (20 atoms, 192 k-points, spin-polarised): 72 s on 16 vCPUs (Intel Xeon).", "PBEsol+U search for the lowest filling of the orbitals, 2 runs (20 atoms, 12 k-points, spin-polarised, light settings): 20 to 29 s each on 4 vCPUs (Intel Xeon).", "PBEsol+U relaxation, 3 runs (20 atoms, spin-polarised): from 43 s (90 k-points, 12 steps) to 68 s (168 k-points, 2 steps) on 16 vCPUs, summing to 2.8 min.", "PBEsol+U single point with band energies, 3 runs (20 atoms, 168 k-points, spin-polarised): from 18 s (bands at 15 k-points) to 2.8 min (bands at 285 k-points) on 16 vCPUs, summing to 3.4 min.", "PBEsol+U DFPT permittivity and Born charges with their ground state (20 atoms, 168 k-points, further k-points of its own for the field's response, spin-polarised): 7.2 min on 16 vCPUs (Intel Xeon).", "phono3py and FourPhonon, phonon Boltzmann transport with three-phonon scattering and randomly sampled four-phonon processes, after a fit of force constants to given forces (10 atoms, 891 three-phonon q-points): 16 min on 16 vCPUs (Intel Xeon).", "Together these used 38 vCPU-hours."]}}